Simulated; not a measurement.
{"formula": "Mg4Au3Zn", "space_group": "P4/mmm", "property": "Bader charges", "method": {"name": "r²SCAN, with Bader's analysis of the density", "program": "our DFT code", "known_error": "In our tests on over 100 crystals, our DFT code's and VASP's mean charges of an element differed by 0.01 e in the median, and by about 0.3 e at most, in perchlorates, where our DFT code's match a calculation with all the electrons."}, "notes": ["Sites are numbered by element in the order of the structure's list, and are given only where an element's atoms differ by 0.05 e or more.", "A Bader charge is not an oxidation state: in a salt it's usually smaller, and in an alloy it also counts how the atoms share the space.", "Our own script averages the atoms' charges, and gives any maximum of the density on a bond between two like atoms of a non-metal or metalloid to those atoms.", "Electrons between the atoms, as in an electride, count as an atom's unless the density has a maximum there.", "The values leave out spin–orbit coupling."], "structure": {"cell": {"a": 3.29, "c": 12.876}, "sites": [["Mg", "2g", 0, 0, 0.1254], ["Mg", "2g", 0, 0, 0.373], ["Au", "1c", 0.5, 0.5, 0], ["Au", "2h", 0.5, 0.5, 0.2529], ["Zn", "1d", 0.5, 0.5, 0.5]], "relaxed_in": "r²SCAN", "starting_structure": "a calculated one from the Alexandria database"}, "values": {"mean_charges_e": {"Mg": 1.6, "Au": -1.72, "Zn": -1.26}, "charges_of_unlike_sites_e": {"Au1": -1.64, "Au2": -1.76}, "mean_basin_volumes_Å3": {"Mg": 5.8, "Au": 29.9, "Zn": 26.5}}, "ground_state": {"method": "r²SCAN", "program": "our DFT code", "energy_above_hull_meV_per_atom": 29, "magnetic_order": "none"}, "run_times": {"this_property": ["Our DFT code, r²SCAN single point with Bader charges (8 atoms, 676 k-points): 16 s on 4 vCPUs (AMD EPYC)."]}}